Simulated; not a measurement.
{"formula": "VGe2", "space_group": "P6_422", "property": "relaxed structure and formation energy", "method": {"name": "r²SCAN", "program": "dft", "known_error": "On magnetic metals in our tests, it missed measured formation enthalpies by 0.08 eV per atom and volumes by 2% on average. Its competing phases and elements may have used one too. Put on one zero, their energies agreed within 0.13 meV per atom in nine of ten, but about one magnetic run in fifty ended in another state."}, "notes": ["A learned potential took the relaxation's first steps, and DFT finished it. No distortion of lower symmetry was looked for, except any that an order of spins or orbitals brings, so the crystal may be unstable against one.", "The hull is built from a list of measured and predicted phases of these elements, in the same method. Most of those were relaxed by a learned potential and then loosely by DFT, which in a few left the potential's cell as it was.", "In our tests the cohesive energies of 22 transition metals missed by 0.4 eV per atom on average, and a compound carries its elements' errors in proportion.", "The states at the Fermi level are averaged over about 0.1 eV.", "The formation energy is relative to bcc V and diamond Ge."], "caution": "Some of these results are doubtful; see the notes after them.", "values": {"formation_energy_eV_per_atom": -0.13, "energy_above_hull_meV_per_atom": 95, "cohesive_energy_eV_per_atom": 4.27, "band_gap_eV": 0.0, "states_at_fermi_level_per_eV_per_atom": 0.38, "unenhanced_sommerfeld_coefficient_mJ_per_K2_per_mol_of_atoms": 0.9, "density_g_per_cm3": 7.52, "volume_Å3_per_atom": 14.44, "magnetic_order": "ferromagnetic", "kind_of_order_is_decided_in_this_method": true, "net_moment_μB_per_formula_unit": 0.41, "dimensions_of_bonding": 3, "is_polar": false, "nearest_neighbours_Å": {"Ge–Ge": 2.59, "V–Ge": 2.59}, "neighbours": {"V": "10 Ge (4 at 2.59 and 6 at 2.76 Å) and 4 V at 3.24 Å", "Ge": "5 Ge (2 at 2.59, 1 at 2.75 and 2 at 2.76 Å) and 5 V (2 at 2.59 and 3 at 2.76 Å)"}, "lowest_mixture_of_other_formulas": [{"formula": "V5Ge3", "space_group": "I4/mcm", "share_of_atoms": 0.533, "formation_energy_eV_per_atom": -0.422, "structure_is_from": "the Materials Project"}, {"formula": "Ge", "share_of_atoms": 0.467}], "energy_above_that_mixture_meV_per_atom": 95}, "structure": {"cell": {"a": 4.775, "c": 6.582}, "sites": [["V", "3c", 0.5, 0, 0], ["Ge", "6i", 0.1662, 0.3324, 0]], "relaxed_in": "r²SCAN", "before_relaxation": {"source": "a guess, made by putting other elements into another crystal's structure, and relaxing or resizing it with learned potentials", "space_group": "P6_422", "cell": {"a": 4.781, "c": 6.553}, "sites": [["V", "3c", 0.5, 0, 0], ["Ge", "6i", 0.1663, 0.3326, 0]]}}, "notes_on_the_results": {"notes": ["Learned potentials relaxed some other structures of this formula and put them higher, and DFT didn't calculate them, so one may still be lower. The nearest is in space group Fddd, and is estimated to lie about 45 meV per atom higher.", "The relaxed crystal is itself among the listed phases, one from the Materials Project, and the Materials Project or the COD lists a sample in its space group.", "DFT often gives a metal weak moments that the real one lacks, so this one's may not be real."]}, "run_times": {"relaxation_and_ground_state": ["The learned potential PET-OMat, first guess at the structure, which DFT may not use (9 atoms): 8 s on 4 vCPUs (Intel Xeon).", "r²SCAN single point, 6 runs: from 11 s (9 atoms, 384 k-points, light settings) to 43 s (9 atoms, 864 k-points, spin-polarised) on 4 vCPUs (AMD EPYC), summing to 2.7 min.", "r²SCAN single point, 6 runs (18 atoms, spin-polarised): from 25 s (192 k-points, light settings) to 57 s (432 k-points) on 16 vCPUs (AMD EPYC), summing to 3.6 min.", "r²SCAN relaxation (9 atoms, 384 k-points, spin-polarised, 6 steps): 15 s on 16 vCPUs (AMD EPYC).", "r²SCAN single point (9 atoms, 384 k-points, spin-polarised, light settings): 3.3 min on 4 vCPUs (AMD EPYC).", "r²SCAN single point (18 atoms, 432 k-points, spin-polarised): 2.1 min on 16 vCPUs (AMD EPYC).", "r²SCAN relaxation, 2 runs (18 atoms, spin-polarised, 4 steps): 1.7 min (144 k-points) and 12 min (432 k-points) on 16 vCPUs (AMD EPYC).", "r²SCAN single point with band energies (9 atoms, 864 k-points, bands at 152 k-points, spin-polarised): 24 s on 16 vCPUs (AMD EPYC).", "Together these used 5.7 vCPU-hours."]}}